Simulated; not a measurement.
{"formula": "Cu3POSe3", "space_group": "Cm", "property": "point defect", "of": {"defect": "Cr on Cu's site", "site": ["Cu", "4b", 0.1694, 0.282, 0.5932]}, "method": {"name": "r²SCAN supercell at one k-point, searched from several starting structures in PBEsol, corrected for its size, and set against HSE06's band edges", "program": "VASP 6.6.1, with our DFT code for the band edges and the permittivity, and pydefect 0.10.1 for the correction", "known_error": "Twenty-nine levels of Ti to Cu, nearly all in tetrahedral semiconductors, were 0.2 eV from measured ones on average, but both in gaps of over 3.5 eV were 0.8 too high; formation energies were 0.5 eV off for Schottky and Frenkel pairs, nearly all in halides, and a like calculation of neutral oxygen vacancies was 0.8 eV off."}, "notes": ["The remaining notes are on the crystal's structure and ground state.", "r²SCAN binds monovalent Cu in oxides too weakly against divalent Cu and the metal, by about 0.1 eV for each Cu atom in our test against measurement. So it makes Cu₂O unstable against CuO and Cu, though the real one is stable.", "r²SCAN puts Cu's and Ag's filled d levels too high, so such a compound's gap is typically 0.6 to 1.1 eV too narrow, and can close."], "caution": "Some of these results are doubtful; see the notes after them.", "values": {"host_band_gap_eV": 1.27, "stable_charges": [1, 0], "transition_levels": [{"charges": "+1/0", "above_valence_band_eV": 0.61, "below_conduction_band_eV": 0.66}], "formation_energy_with_fermi_level_at_valence_band_top_eV": {"+2": 3.98, "+1": 3.23, "0": 3.84, "-1": 5.12, "-2": 6.59, "-3": 8.28}, "formation_energy_with_fermi_level_in_mid_gap_eV": 3.84, "growth_for_these_energies": {"favours_the_defect": "most", "chemical_potentials_from_elements_at_0_K_eV": {"Cr": -4.01, "Cu": -0.15}, "in_equilibrium_with": ["the phases into which the crystal would decompose, in its place", "solid CuP₂ from the Materials Project", "solid CuSe from our own calculations", "solid P₂O₅ from the Materials Project", "solid Cu₃PSe₄ from the Materials Project", "solid CrP₃O₉ from the Materials Project"]}, "unpaired_electrons": {"+1": 4, "0": 5}, "capture_of_a_carrier": {"charge_before": 1, "captures": "electron", "zero_phonon_line_eV": 0.66, "relaxation_energy_eV": 0.17, "mean_phonon_energy_meV": 43, "huang_rhys_factor": null, "classical_barrier_to_nonradiative_capture_eV": 0.36, "emission_peak_if_radiative_eV": 0.49, "emission_width_at_300_K_eV": 0.24}}, "structure": {"cell": {"a": 8.215, "b": 7.454, "c": 6.353, "beta": 129.07}, "sites": [["Cu", "2a", 0, 0, 0], ["Cu", "4b", 0.1694, 0.282, 0.5932], ["P", "2a", 0.6441, 0, 0.1264], ["O", "2a", 0.5835, 0, 0.31], ["Se", "2a", 0.9981, 0, 0.364], ["Se", "4b", 0.0346, 0.264, 0.8372]], "relaxed_in": "r²SCAN", "starting_structure": "a calculated one from the Open Quantum Materials Database"}, "ground_state": {"method": "r²SCAN", "program": "our DFT code", "energy_above_hull_meV_per_atom": 122, "magnetic_order": "none"}, "notes_on_the_results": {"notes": ["Charges from +3 to −3 were calculated, in a supercell of 48 atoms whose images lie 9.9 Å apart. There, at one mean-value k-point, away from Γ, VASP relaxed 43 defect structures with PBEsol, and then, with r²SCAN, the best at each charge that the defect held. A relaxation stops, often at its first step in the second functional, once it is predicted to gain under 4 meV more in the first or 8 meV in the second, and that gain is counted. One that runs out of steps may have up to 50 meV left. The size correction (after Kumagai and Oba) uses a static permittivity of 9.6 to 15.2 by axis. Of two sites it is on the one that is lowest at a charge of +3, by 0.40 eV in PBEsol. Its other charges were started only there, and on another site its levels may differ.", "Aligned by the mean electrostatic potential, HSE06's valence-band top lies 0.58 eV below r²SCAN's, and its conduction-band bottom 0.20 eV above r²SCAN's, whose gap is 0.49 eV with the supercell's settings. Unless it is said below, a deep level stays put while those edges move, so its depth changes by that edge's shift.", "No negative state was found to be stable in the gap (though −1 misses by under 0.01 eV).", "At a charge of +1, with four unpaired electrons and 94% of the atoms' spin on one Cr, it has 1 O at 1.97 Å and 3 Se at 2.48 to 2.70 Å, where Cu had 1 O at 2.19 Å and 3 Se at 2.38 to 2.44 Å, and lies 0.6 Å off the site. At a charge of 0, with five unpaired electrons and 90% of the atoms' spin on one Cr, it has 1 O at 2.03 Å and 3 Se at 2.51 to 2.72 Å, where Cu had 1 O at 2.19 Å and 3 Se at 2.38 to 2.44 Å, and lies 0.5 Å off the site.", "These energies put the crystal 122 meV per atom above its competing phases of other formulas, so it is taken as level with them, which narrows the chemical potentials' range or fixes them.", "At a charge of +1 the defect can capture an electron from the conduction-band bottom, which frees 0.66 eV. The atoms then move, by 3.6 amu^½ Å in mass-weighted distance, and give 0.17 eV to phonons, so the emission peaks at 0.49 eV. Of that relaxation, 0.05 eV is the correction for the cell's size, mostly for the ions' polarisation beyond it. The motion and its forces are only those within the cell. By the forces that set off that motion, the phonons' mean energy is 43 meV, and so the Huang–Rhys factor is 3.9. That makes the band 0.20 eV wide at half its height in the cold, and 0.24 eV at 300 K. The two states' parabolas cross 0.36 eV up, which is the classical barrier to capture without light. Any error in HSE06's gap passes into these energies. Stiff modes rule the phonons' mean energy, and far softer ones the atoms' motion, so that Huang–Rhys factor can't be trusted. This isn't the light of a transition within Cr's own d or f shells, which wasn't calculated. In our tests in GaN, this method's emission peaks were 0.15 to 0.9 eV too low.", "At a charge of −3 at least one starting structure didn't settle, or rearranged the whole cell, and is left out. Where Cr has a partly filled d or f shell, its levels are less sure, since r²SCAN misplaces such a shell.", "With the Fermi level at the valence-band top, the formation energy is 6.78 eV at a charge of +3. By these runs that charge is never stable, and in a larger cell the defect may not keep it.", "O₂ is taken as no richer than at 1000 K and 1 bar, and all else is at 0 K. No growth is in equilibrium with so unstable a crystal. Its own atoms' chemical potentials are on average 0.12 eV higher than those that are used, and one element's may be many times that, which would shift the formation energies, but not the levels.", "At a charge of +2, where it isn't stable, the last carriers may be the band's own, which only so small a cell holds near the defect. Only the nearest neighbours are listed, so longer bonds may be left out."]}, "run_times": {"this_property": ["Our DFT code, r²SCAN single point (8 atoms, 60 k-points): 7 s on 4 vCPUs (Intel Xeon 6975P-C).", "Our DFT code, HSE06 single point with band energies (8 atoms, 5×5×5 k-mesh, bands at 2 k-points): 2.2 min on 16 vCPUs (AMD EPYC).", "Our DFT code, r²SCAN single point with band energies (8 atoms, 128 k-points, bands at 4 k-points): 18 s on 4 vCPUs (Intel Xeon 6975P-C).", "Our DFT code, r²SCAN DFPT Γ-point phonons, permittivity and Born charges with their ground state (8 atoms, 252 k-points, further k-points of its own for the field's response): 2.5 min on 16 vCPUs (AMD EPYC).", "pydefect, finite-size charge corrections, 48 runs: 2 to 3 s each on 4 vCPUs (AMD EPYC), summing to 2.0 min.", "Its runs, timed or not, include those on the perfect crystal, and any on an element, but not those behind its hull of competing phases."]}}